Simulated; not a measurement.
{"material": "NaAu2", "space_group": "Fd-3m (227)", "method": "Plane-wave PAW DFT in our DFT code, on a perfect, fully ordered crystal, which may really be disordered, or stable only at another pressure or temperature. The main method, r²SCAN, relaxed it at 0 K within its space group, and searched its primitive cell for a lower electronic or magnetic state. Its Fermi surface is in r²SCAN, PBEsol, LAK (the meta-GGA of Lebeda, Aschebrock and Kümmel), HSE06 and r²SCAN with spin–orbit coupling, all from that structure and any moments, with no further search. Spin–orbit coupling is left out unless it's named. The interpolated bands were cut into sheets at a row of energies, for a thermal mean at 295 K, and Chambers's formula was summed over the electrons' semiclassical orbits on them, without magnetic breakdown. Except in any section on phonons, the scattering isn't calculated. Every state is assumed to have either the same mean free path λ or the same relaxation time, whose size then cancels from the weak-field Hall coefficient.", "definitions": "The Hall tensor R is that of E = (R B) × J, and is negative for electrons. Its mean is a third of its trace. The Hall density is 1/|eR|, from that mean, and counts the carriers only for a single round pocket. ρλ is the resistivity times an equal path, and its mean is that of the mean conductivity. The Hall mobility is the size of the mean R over the mean resistivity, so in an anisotropic metal it mixes directions. It's left out where the anisotropy is extreme, or puts it above the mobility for every choice of axes. The ballistic conductance is per area of the named plane. x lies along a, y in the plane of a and b, and z at right angles to both.", "tests": "Our tests, as shares of a Hall tensor's largest component (or of 0.5e-10 m³/C, if that is more), for assumed scattering: in the main method, finer meshes and sheets moved about 4,000 metals' tensors at 0 K by a median 0.3%, about one in 100 by over 10%, and the worst by 56%. Our own sum over the triangles stands in for the orbits where the usual sheets failed, where ρλ differs over tenfold between directions, or where the tensors at 0 and 295 K lie very far apart. In PBEsol, VASP with BoltzTraP2 repeated 131 cells of up to 8 atoms within a median 2.5% for equal paths and 5% for equal times, though a tenth were over about 20% off, and the worst 73%. The finer settings moved the mean transverse magnetoresistance at 100 T nm by a median 0.3% of itself and up to 20%, where it's over 0.001%. HSE06's k-mesh is twice as coarse as the others', and neither it nor the phonons' meshes were tested.", "lab_check": "Our Hall coefficients missed their lab check, which was fixed beforehand for equal paths. In 15 nonmagnetic compounds at room temperature, two of them silicides and none an aluminide, the main method's differed from the measured ones by a median 59%, with one sign wrong, and 5 of 14 elements' signs were wrong too. For equal times the compounds' differed by 57%, with no sign wrong. With the phonons' own scattering they differed by 39%, with no sign wrong, in the 14 that gave a value. Most of the measurements are of films or were read off figures, and three doubtful ones were left out. Other studies of three of our worst misses, which we looked for only afterwards, differ from those used by up to tenfold and lie nearer to ours, so these figures may overstate our errors up to twofold.", "series": ["Crystals in Fd-3m with 4 Au and 2 X in the primitive cell: Hall coefficients", "Crystals in Fd-3m with 2 Na and 4 X in the primitive cell: Hall coefficients"], "doubts": ["Some of these results are doubtful; see the notes after them."], "with_the_phonons'_scattering": "Its phonons weren't calculated, so its stability is unchecked too.", "Hall_coefficient_at_295_K_for_assumed_scattering_1e-10_m3_C": {"r²SCAN": {"equal_mean_free_paths": -1.59, "equal_relaxation_times": -0.707}, "PBEsol": {"equal_mean_free_paths": -1.66, "equal_relaxation_times": -0.856}, "LAK": {"equal_mean_free_paths": -1.56, "equal_relaxation_times": -0.571}, "HSE06": {"equal_mean_free_paths": -1.8, "equal_relaxation_times": -1.21}, "r²SCAN with spin–orbit coupling": {"equal_mean_free_paths": -1.66, "equal_relaxation_times": -0.573}}, "its_mean_for_equal_paths": {"sign": "All 5 methods with a value have it negative, though they share that assumption.", "range_across_methods_1e-10_m3_C": 0.24, "as_percent_of_their_mean_size": 15.0}, "from_that_mean": {"r²SCAN": {"sign": "as of electrons", "Hall_density_1e22_per_cm3": 3.92, "Hall_density_per_atom": 0.789, "Hall_mobility_for_each_nm_of_path_cm2_V_s": 1.04}, "PBEsol": {"sign": "as of electrons", "Hall_density_1e22_per_cm3": 3.76, "Hall_density_per_atom": 0.758, "Hall_mobility_for_each_nm_of_path_cm2_V_s": 1.07}, "LAK": {"sign": "as of electrons", "Hall_density_1e22_per_cm3": 4.0, "Hall_density_per_atom": 0.806, "Hall_mobility_for_each_nm_of_path_cm2_V_s": 1.04}, "HSE06": {"sign": "as of electrons", "Hall_density_1e22_per_cm3": 3.46, "Hall_density_per_atom": 0.697, "Hall_mobility_for_each_nm_of_path_cm2_V_s": 1.15}, "r²SCAN with spin–orbit coupling": {"sign": "as of electrons", "Hall_density_1e22_per_cm3": 3.75, "Hall_density_per_atom": 0.756, "Hall_mobility_for_each_nm_of_path_cm2_V_s": 1.04}}, "by_band_in_r²SCAN_for_equal_paths": {"about": "The bands near the Fermi level, upwards in energy, but for those with next to no part. Two that a screw axis sticks together on a face of the zone count as one.", "bands": [{"percent_of_the_conductivity": 0.7, "part_of_the_mean_Hall_coefficient_1e-10_m3_C": 0.213}, {"percent_of_the_conductivity": 48.5, "part_of_the_mean_Hall_coefficient_1e-10_m3_C": 2.98}, {"percent_of_the_conductivity": 50.8, "part_of_the_mean_Hall_coefficient_1e-10_m3_C": -4.79}]}, "magnetoresistance": {"about": "The rise of the resistivity in a field, in % and to no finer than 0.001, for equal paths. It depends only on the field times the path. A mean is over fields and currents along x, y and z. These values have no lab check.", "transverse_mean": {"r²SCAN": {"100 T nm": 1.2, "1000 T nm": 43.0}, "PBEsol": {"100 T nm": 1.2, "1000 T nm": 43.0}, "LAK": {"100 T nm": 1.2, "1000 T nm": 42.0}, "HSE06": {"100 T nm": 1.2, "1000 T nm": 41.0}, "r²SCAN with spin–orbit coupling": {"100 T nm": 1.1, "1000 T nm": 44.0}}, "longitudinal_mean": {"r²SCAN": {"100 T nm": 0.51, "1000 T nm": 26.0}, "PBEsol": {"100 T nm": 0.52, "1000 T nm": 26.0}, "LAK": {"100 T nm": 0.49, "1000 T nm": 25.0}, "HSE06": {"100 T nm": 0.5, "1000 T nm": 26.0}, "r²SCAN with spin–orbit coupling": {"100 T nm": 0.53, "1000 T nm": 27.0}}}, "Fermi_surface": {"r²SCAN": {"rho_lambda_1e-16_ohm_m2": 15.3, "mean_speed_1e5_m_s": 10.5, "ballistic_conductance_1e15_S_m2": {"(001)": 0.495, "(110)": 0.494, "(111)": 0.468}}, "PBEsol": {"rho_lambda_1e-16_ohm_m2": 15.5, "mean_speed_1e5_m_s": 10.0, "ballistic_conductance_1e15_S_m2": {"(001)": 0.487, "(110)": 0.487, "(111)": 0.461}}, "LAK": {"rho_lambda_1e-16_ohm_m2": 15.0, "mean_speed_1e5_m_s": 10.7, "ballistic_conductance_1e15_S_m2": {"(001)": 0.505, "(110)": 0.502, "(111)": 0.478}}, "HSE06": {"rho_lambda_1e-16_ohm_m2": 15.7, "mean_speed_1e5_m_s": 11.5, "ballistic_conductance_1e15_S_m2": {"(001)": 0.483, "(110)": 0.481, "(111)": 0.458}}, "r²SCAN with spin–orbit coupling": {"rho_lambda_1e-16_ohm_m2": 15.9, "mean_speed_1e5_m_s": 9.95, "ballistic_conductance_1e15_S_m2": {"(001)": 0.473, "(110)": 0.474, "(111)": 0.45}}}, "at_0_K": {"Hall_coefficient_1e-10_m3_C": {"r²SCAN": {"equal_mean_free_paths": -1.59, "equal_relaxation_times": -0.705}}, "largest_change_of_a_component_with_finer_meshes_and_sheets_in_r²SCAN": {"equal_mean_free_paths": {"1e-10_m3_C": 0.001, "percent_of_the_largest_component": 0.1}, "equal_relaxation_times": {"1e-10_m3_C": 0.001, "percent_of_the_largest_component": 0.1}}}, "copper_calculated_likewise": {"Hall_coefficient_at_295_K_1e-10_m3_C": {"with_the_phonons'_scattering": {"r²SCAN": -0.399, "PBEsol": -0.389, "RPBE": -0.477}, "equal_mean_free_paths": {"r²SCAN": -0.357, "PBEsol": -0.358, "LAK": -0.35, "HSE06": -0.375}, "equal_relaxation_times": {"r²SCAN": -0.452, "PBEsol": -0.453, "LAK": -0.444, "HSE06": -0.472}}, "transverse_magnetoresistance_at_100_T_nm_percent": {"r²SCAN": 0.027, "PBEsol": 0.027, "LAK": 0.027, "HSE06": 0.028}}, "structure_in_r²SCAN": {"conventional_cell": {"lengths_A": [7.849, 7.849, 7.849], "angles_deg": [90.0, 90.0, 90.0]}, "primitive_vectors_A": [[0.0, 3.9245, 3.9245], [3.9245, 0.0, 3.9245], [3.9245, 3.9245, 0.0]], "fractional_sites": [["Na", 0.75, 0.75, 0.75], ["Na", 0.5, 0.5, 0.5], ["Au", 0.125, 0.125, 0.125], ["Au", 0.125, 0.125, 0.625], ["Au", 0.125, 0.625, 0.125], ["Au", 0.625, 0.125, 0.125]]}, "notes_on_the_results": {"doubts": ["In r²SCAN its bands' parts of the mean Hall coefficient for equal paths nearly cancel, so unequal scattering could change even its sign."]}, "run_times": ["r²SCAN relaxation of the crystal, with a search for lower electronic states, in our DFT code (6 atoms): 51 s on 32 vCPUs (Intel Xeon).", "r²SCAN Fermi sheets at 295 K, with their orbits in a magnetic field, in our DFT code (6 atoms): 156 s on 16 vCPUs (AMD EPYC).", "r²SCAN Fermi sheets at 0 K, with their orbits in a magnetic field, in our DFT code, 2 runs (6 atoms): 56 to 65 s each on 16 vCPUs (AMD EPYC, Intel Xeon).", "PBEsol Fermi sheets at 295 K, with their orbits in a magnetic field, in our DFT code (6 atoms): 138 s on 16 vCPUs (AMD EPYC).", "LAK Fermi sheets at 295 K, with their orbits in a magnetic field, in our DFT code (6 atoms): 109 s on 16 vCPUs (AMD EPYC).", "HSE06 Fermi sheets at 295 K, with their orbits in a magnetic field, in our DFT code (6 atoms): 137 s on 16 vCPUs (Intel Xeon).", "r²SCAN with spin–orbit coupling Fermi sheets at 295 K, with their orbits in a magnetic field, in our DFT code (6 atoms): 135 s on 16 vCPUs (Intel Xeon)."]}